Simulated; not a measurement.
{"formula": "AgIO3", "space_group": "Pbca", "property": "the gap and the moments in a hybrid functional", "method": {"name": "a hybrid functional, starting from the crystal as relaxed in r²SCAN+rVV10", "program": "dft", "settings": {"hybrid": "r2SCAN0"}, "run_in": "r²SCAN0", "as_run": ["The DFT code calculated the crystal as relaxed in r²SCAN+rVV10, with no atom moved, in r²SCAN0, which has 25% exact exchange at every range, with the rest of exchange and correlation from r²SCAN."], "in_general": "Bands and any moments are made self-consistent in the hybrid from the ground state's magnetic order, with atoms held and without spin–orbit coupling. The less a crystal screens, the more exact exchange it needs. In our tests against 125 nonmagnetic solids' measured gaps, HSE06 was mostly nearer where PBE0 gave under 5 eV, which averaged 0.5 too wide. PBE0 was nearer above. Beyond 6.5 eV both fell short. The DFT code gives the levels and the moments, and our own scripts find the band edges among them."}, "notes": ["The DFT code calculated the crystal as relaxed in r²SCAN+rVV10, with no atom moved, in r²SCAN0, which has 25% exact exchange at every range, with the rest of exchange and correlation from r²SCAN."], "structure": {"cell": {"a": 5.367, "b": 7.411, "c": 15.127}, "sites": [["Ag", "8c", 0.2399, 0.1543, 0.2109], ["I", "8c", 0.2243, 0.5969, 0.9189], ["O", "8c", 0.0133, 0.7099, 0.4137], ["O", "8c", 0.0164, 0.5778, 0.0878], ["O", "8c", 0.1719, 0.0968, 0.8037]], "relaxed_in": "r²SCAN+rVV10", "starting_structure": "a calculated one from the Materials Project"}, "values": {"band_gap_by_r²SCAN0_in_eV": 4.86}, "notes_on_the_results": {"notes": ["Band gap (r²SCAN0): 4.86 eV, indirect, from a point near k = (0, 0.33, 0) to Γ. At their nearest, the two edges' k-points lie 0.28 Å⁻¹ apart. The least direct gap is 4.93 eV, at Γ. r²SCAN+rVV10's own gap is 2.68 eV, and its least direct gap is 2.70 eV. Here k is in the reciprocal axes of the conventional cell."]}, "run_times": {"this_calculation": ["r²SCAN0 single point with band energies (40 atoms, 18 k-points, bands at 7 k-points): 2.2 min on 32 vCPUs (AMD EPYC)."]}}